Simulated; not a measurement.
{"property": "how strain changes a hop's barrier", "host": "cuprite Cu2O", "formula": "Cu2O", "defect": "an interstitial Ni", "symbol": "Ni_i", "method": "Plane-wave PAW DFT, in a supercell of 120 sites with one k-point away from Γ, Gaussian smearing of 0.01 eV and no symmetry, at 0 K and without vibrations, dispersion or spin–orbit coupling. The starts are the lowest form and the highest saddle of the lowest path for long-range travel that a search with elastic bands had found in r²SCAN, without strain and with an older build. r²SCAN relaxed the atoms to 0.005 eV/Å without strain, and to 0.01 at each strain of the series. The saddle, to twice those forces, came from a minimum-mode search that tested its curvature and order once but not its ends, and was mostly followed by relaxations across that mode and our own Newton steps along it. HSE06 and PBEsol each moved the atoms again, without strain. Each method has its own lattice and elastic constants, and its cutoff's middle is 570 eV in r²SCAN, 510 eV in HSE06 and 510 eV in PBEsol. Each relaxed cell was searched for lower electronic states, with an open shell's net spin held. A strained one starts from the unstrained structure and magnetic order, so another form may come lower under strain. Dipoles come from the stress less the perfect supercell's, averaged over the defect's own symmetry. Charged formation energies have Kumagai and Oba's correction, with r²SCAN's static permittivity and its slope in the strain. Their dipoles take the band edge's own slope, in place of the program's estimated offset. A barrier is a plain difference of energies.", "known_error": "This kind missed its check against measurements. The main methods missed five measured migration volumes, all small, by 93% of their mean size on average. Only one was in a host with a gap, germanium, where r²SCAN has the right sign but over twice the size. No saddle's anisotropy was checked. A migration volume can depend on the supercell's size, mostly in oxides and Ge. In r²SCAN a larger supercell changed 13 of 77 migration volumes by over 10% and 0.5 Å³, with a median of 19% among those. Ten of them were among the 32 in oxides, and two among the five in Ge.", "definitions": "Strain and stress are positive in tension. The conventional cell's a lies along x and its b in the plane of x and y, and tensors are listed as xx, yy, zz, yz, xz and xy. The elastic dipole is minus the formation energy's slope in the strain, with the atoms' chemical potentials fixed. The relaxation volume is that energy's slope in the pressure, where 1 Å³ is 6.24 meV/GPa. It's the crystal's change of volume at a fixed number of sites. An atom's listed neighbours are only its nearest, and may leave out bonds that are over about a tenth longer. A charged defect's values depend on where its electrons go, and have the Fermi level tied to the valence band's top unless they name the conduction band. Where a strain splits either edge, dipoles and slopes take its mean. The barrier is the saddle's energy over the lowest form's, which needn't lie beside it, and leaves out the defect's formation. The migration dipole is the saddle's less the mean over the lowest form's orientations, and a positive migration volume means that pressure raises the barrier. Under biaxial strain the crystal is a film on the named plane with a free face, and under uniaxial stress a bar along the named direction with free sides, both by linear elasticity. Slopes are for the printed orientation under each equivalent plane or direction. The series takes at each sign the one that lowers the energy most, as if the defect could turn, and does so for the form and the saddle separately, so it gives the easiest copy of this hop, which needn't be enough for long-range travel. The barrier's slopes hold only while a strain splits the lowest form's orientations by less than kT.", "notes": ["Another form lay within 0.15 eV of the lowest, and could fall below it under strain.", "This charge needn't be the stable one at a given Fermi level.", "All the methods share a supercell and k-point that needn't have the host's symmetry. Where an unpaired electron has nearly equal orbitals to choose from, that can pick one or turn the dipole.", "In r²SCAN the program doubted the state or energy of the lowest form (changed_orbitals)."], "host_crystal": {"space_group": "Pn-3m", "a_b_c_Å": {"r²SCAN": [4.247, 4.247, 4.247], "HSE06": [4.282, 4.282, 4.282], "PBEsol": [4.224, 4.224, 4.224]}, "volume_per_atom_Å3": {"r²SCAN": 12.77, "HSE06": 13.08, "PBEsol": 12.56}, "bulk_modulus_GPa": {"r²SCAN": 128, "HSE06": 114, "PBEsol": 132}, "elastic_constants_in_r²SCAN_GPa": {"C11": 140, "C12": 122, "C44": 6}, "band_gap_eV": {"r²SCAN": 0.79, "HSE06": 1.97, "PBEsol": 0.56}, "gap_under_pressure_meV_per_GPa": {"r²SCAN": 18.2, "HSE06": 23.9, "PBEsol": 18.3}}, "lowest_form": {"charge": 1, "net_spin_μB": 1, "structure_in_r²SCAN": {"point_group_within_0.04_Å": "2/m", "in_words": "One Ni lies between the sites, with 2 O at 1.88 Å and 6 Cu at 2.40 to 2.42 Å. The host's other largest moves are Cu by 0.33 Å, Cu by 0.33 Å, Cu by 0.33 Å and Cu by 0.33 Å. The largest moments, in μB, are 0.60 on Ni.", "nearest_atoms_Å": ["Ni 0.00 0.00 0.00", "O 1.09 1.08 -1.09", "O -1.09 -1.08 1.09", "Cu 0.10 2.39 -0.11", "Cu -0.10 -2.39 0.11", "Cu 2.42 0.07 -0.13", "Cu 0.13 0.09 -2.41", "Cu -0.13 -0.09 2.41", "Cu -2.42 -0.08 0.13"]}, "Bader_charges_and_volumes_in_r²SCAN": "Ni +0.33 e and 13.0 Å³; the perfect host's Cu +0.57 e and 13.9 Å³; the perfect host's O -1.15 e and 10.5 Å³", "elastic_dipole_eV": {"r²SCAN": [7.0, 6.9, 7.0, -0.1, -0.3, 0.1], "HSE06": [8.2, 8.2, 7.8, 0.0, 0.0, -0.1], "PBEsol": [6.4, 6.4, 6.4, -0.3, -0.3, 0.3]}, "relaxation_volume_Å3": {"r²SCAN": 8.7, "HSE06": 11.3, "PBEsol": 7.8}, "relaxation_volume_with_the_Fermi_level_at_the_conduction_band_Å3": {"r²SCAN": 11.6, "HSE06": 15.1, "PBEsol": 10.8}}, "saddle": {"charge": 1, "net_spin_μB": 1, "structure_in_r²SCAN": {"point_group_within_0.04_Å": "1", "in_words": "One Ni lies between the sites, with 2 O at 1.99 to 2.02 Å, 1 O at 2.32 Å, 3 Cu at 2.35 to 2.40 Å and 3 Cu at 2.61 to 2.78 Å. One Cu lies between the sites, with 2 O at 1.95 to 2.08 Å, 1 Ni at 2.35 Å and 4 Cu at 2.37 to 2.64 Å. A site of Cu, which in the perfect crystal has 2 neighbours at a mean 1.84 Å, is empty, with 2 O at 1.69 to 1.74 Å from its middle. The host's other largest moves are Cu by 0.47 Å, Cu by 0.39 Å and Cu by 0.31 Å. The largest moments, in μB, are 0.88 on Ni.", "nearest_atoms_Å": ["Cu -0.94 0.53 -0.23", "Ni 1.09 -0.51 0.31", "O -1.09 -1.04 0.90", "O 0.92 0.94 -1.05", "O 2.94 -1.06 0.92", "Cu -2.50 2.31 -0.10", "Cu 2.24 -2.53 -0.16", "Cu 2.21 0.03 2.36", "Cu -2.40 0.06 -2.18", "Cu -0.13 2.04 -2.13", "Cu -0.08 -2.09 2.02", "Cu -2.19 -0.04 2.02", "Cu 1.94 -0.08 -2.23", "Cu 1.98 2.10 -0.06"]}, "Bader_charges_and_volumes_in_r²SCAN": "Ni +0.53 e and 12.1 Å³; Cu +0.45 e and 12.1 Å³", "elastic_dipole_eV": {"r²SCAN": [2.8, 2.7, 1.5, 0.8, 0.4, -1.5], "HSE06": [3.0, 3.3, 3.1, 0.9, 0.8, -1.0], "PBEsol": [1.3, 1.2, -0.2, 0.7, 0.3, -1.7]}, "relaxation_volume_Å3": {"r²SCAN": 2.9, "HSE06": 4.4, "PBEsol": 0.9}, "relaxation_volume_with_the_Fermi_level_at_the_conduction_band_Å3": {"r²SCAN": 5.8, "HSE06": 8.2, "PBEsol": 3.9}}, "hop": {"largest_moves_between_its_ends": "Ni by (2.0, 0.3, 0.1) Å and Cu by (-0.2, -2.0, -0.1) Å", "barrier_eV": {"r²SCAN": 0.57, "HSE06": 0.48, "PBEsol": 0.73}, "migration_dipole_eV": {"r²SCAN": [-4.1, -4.2, -5.5, 0.8, 0.4, -1.5], "HSE06": [-5.0, -4.7, -4.9, 0.9, 0.8, -1.0], "PBEsol": [-5.1, -5.2, -6.6, 0.7, 0.3, -1.7]}, "migration_volume_Å3": {"r²SCAN": -5.8, "HSE06": -6.9, "PBEsol": -6.9}, "slopes_of_the_barrier": {"meV_per_%_of_biaxial_strain": {"(0 0 1)": {"r²SCAN": -12, "HSE06": 13, "PBEsol": -13}, "(0 1 0)": {"r²SCAN": 22, "HSE06": 19, "PBEsol": 26}, "(1 0 0)": {"r²SCAN": 25, "HSE06": 12, "PBEsol": 29}}, "meV_per_%_of_strain_under_uniaxial_stress": {"[1 1 0]": {"r²SCAN": 21, "HSE06": 17, "PBEsol": 27}, "[1 0 1]": {"r²SCAN": -2, "HSE06": -4, "PBEsol": -2}, "[1 0 -1]": {"r²SCAN": 11, "HSE06": 16, "PBEsol": 9}, "[1 -1 0]": {"r²SCAN": -26, "HSE06": -9, "PBEsol": -31}, "[0 1 1]": {"r²SCAN": -8, "HSE06": -7, "PBEsol": -9}, "[0 1 -1]": {"r²SCAN": 18, "HSE06": 15, "PBEsol": 17}}}, "classical_rates_with_an_assumed_prefactor_of_1e13_per_s": {"at_400_°C": {"log10_of_hops_per_s": {"r²SCAN": 8.7, "HSE06": 9.4, "PBEsol": 7.5}, "factor_at_1_GPa_of_pressure": {"r²SCAN": 1.9, "HSE06": 2.1, "PBEsol": 2.1}, "range_of_the_methods_in_decades": 1.9}}}, "agreement_of_the_methods": "Each of the defect's volumes and slopes has 3 methods. Of the 13 that aren't close to zero, they differ on the sign of 1 (the biaxial slope for the barrier on (0 0 1)), and their range is a median 36% of the largest size.", "series_in_r²SCAN": {"hydrostatic_pressure": {"volume_change_%": [-1.5, 0.0, 1.5], "pressure_GPa": [1.99, 0.0, -1.85], "lowest_form": {"mean_distance_from_Ni_to_its_2_nearest_O_Å": [1.884, 1.882, 1.882]}, "saddle": {"mean_distance_from_Ni_to_its_2_nearest_O_Å": [1.988, 2.008, 2.032]}, "barrier_eV": [0.497, 0.568, 0.637]}, "biaxial_strain_on_(0 0 1)_unless_another_is_named": {"strain_%": [-2.0, -1.0, 0.0, 1.0, 2.0], "stress_GPa": [-0.95, -0.48, 0.0, 0.48, 0.97], "volume_change_per_unit_strain": 0.25, "lowest_form": {"plane": ["(0 0 1)", "(0 0 1)", null, "(0 1 0)", "(0 1 0)"], "mean_distance_from_Ni_to_its_2_nearest_O_Å": [1.884, 1.884, 1.882, 1.883, 1.884]}, "saddle": {"plane": ["(1 0 0)", "(1 0 0)", null, "(0 0 1)", "(0 0 1)"], "mean_distance_from_Ni_to_its_2_nearest_O_Å": [2.015, 2.008, 2.008, 2.017, 2.03]}, "barrier_eV": [0.512, 0.541, 0.568, 0.55, 0.525]}, "uniaxial_stress_along_[1 1 0]_unless_another_is_named": {"strain_%": [-1.0, 0.0, 1.0], "stress_GPa": [-0.2, 0.0, 0.2], "volume_change_per_unit_strain": 0.05, "lowest_form": {"direction": ["[1 0 1]", null, "[1 0 -1]"], "mean_distance_from_Ni_to_its_2_nearest_O_Å": [1.886, 1.882, 1.886]}, "saddle": {"direction": ["[1 1 0]", null, "[1 -1 0]"], "mean_distance_from_Ni_to_its_2_nearest_O_Å": [2.011, 2.008, 2.014]}, "barrier_eV": [0.552, 0.568, 0.547]}}, "run_times": ["r²SCAN relaxation and search for lower states of the perfect supercell, in the DFT code (120 atoms): 319 s on 8 vCPUs (AMD EPYC).", "r²SCAN relaxation and search for lower states, in the DFT code (121 atoms): 631 s on 8 vCPUs (AMD EPYC).", "r²SCAN relaxations and searches for lower states under strain of the perfect supercell, in the DFT code, 8 runs (120 atoms): 591 to 1,272 s each on 8 vCPUs (AMD EPYC, Intel Xeon).", "r²SCAN relaxations and searches for lower states under strain, in the DFT code (121 atoms): 6,590 s on 8 vCPUs (AMD EPYC 9755).", "r²SCAN saddle search and search for lower states, in the DFT code (121 atoms): 6,751 s on 8 vCPUs (AMD EPYC 9755).", "r²SCAN saddle searches and searches for lower states under strain, in the DFT code (121 atoms): 8,265 s on 8 vCPUs (AMD EPYC 9755).", "HSE06 relaxation and search for lower states of the perfect supercell, in the DFT code (120 atoms): 37 s on one H200.", "HSE06 relaxation and search for lower states, in the DFT code (121 atoms): 57 s on one H100.", "HSE06 saddle search and search for lower states, in the DFT code (121 atoms): 62 s on one H100.", "PBEsol relaxation and search for lower states of the perfect supercell, in the DFT code (120 atoms): 108 s on 8 vCPUs (AMD EPYC).", "PBEsol relaxation and search for lower states, in the DFT code (121 atoms): 373 s on 8 vCPUs (AMD EPYC 9755).", "PBEsol saddle search and search for lower states, in the DFT code (121 atoms): 2,190 s on 8 vCPUs (AMD EPYC 9755)."]}